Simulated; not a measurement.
{"formula": "TiTaN", "space_group": "Pnma", "property": "electric field gradients and quadrupole couplings", "method": {"name": "r²SCAN", "program": "dft", "known_error": "In our tests on 74 crystals, 83 quadrupole couplings of various elements lay typically 10% from the measured ones, and within 25% four times in five, though small ones can be far off."}, "notes": ["The gradients are for atoms at rest. Vzz is the tensor's principal value of largest size. A coupling is the size of eQVzz/h, for the isotope's tabulated quadrupole moment Q (Stone, IAEA, INDC(NDS)-0833, 2021).", "Spin–orbit coupling is left out, which can move the gradients at and beside Ta. In our tests it moved some heavy elements' by next to nothing, and Bi's in Bi₂Se₃ by over half."], "caution": "Some of these results are doubtful; see the notes after them.", "values": {"sites": {"Ti": {"Vzz_1e21_V_per_m2": -3.88, "asymmetry": 0.53, "isotope": "49Ti", "quadrupole_coupling_size_MHz": 23.2, "highest_NQR_line_MHz": 4.82}, "Ta": {"Vzz_1e21_V_per_m2": 12.1, "asymmetry": 0.34, "isotope": "181Ta", "quadrupole_coupling_size_MHz": 929, "highest_NQR_line_MHz": 197}, "N": {"Vzz_1e21_V_per_m2": 1.08, "asymmetry": 0.99, "isotope": "14N", "quadrupole_coupling_size_MHz": 0.533, "highest_NQR_line_MHz": 0.532}}}, "structure": {"cell": {"a": 11.651, "b": 4.411, "c": 2.98}, "sites": [["Ti", "4c", 0.1885, 0.25, 0.1232], ["Ta", "4c", 0.4399, 0.25, 0.1385], ["N", "4c", 0.309, 0.25, 0.6349]], "relaxed_in": "r²SCAN", "starting_structure": "a calculated one from the Alexandria database"}, "ground_state": {"method": "r²SCAN", "program": "dft", "energy_above_hull_meV_per_atom": 55, "magnetic_order": "none"}, "notes_on_the_results": {"notes": ["By Löwdin's projections, N's p orbital along the axis of Vzz holds 1.40 electrons, and the two across it 1.41 each on average. These counts move charge from anions to cations, so they compare only between sites with like neighbours, and to about 0.03 electron. In our tests an imbalance of under 0.2 electron followed the gradient poorly.", "At Ti and Ta, a coarser mesh of k-points may change the gradient by up to a quarter, or by 0.04 × 10²¹ V/m² where it is small.", "Where the asymmetry is near 1, Vzz's sign and axis say little."]}, "run_times": {"this_property": ["r²SCAN single point with electric field gradients (12 atoms, 1,200 k-points): 14 s on 16 vCPUs (AMD EPYC).", "r²SCAN single point with electric field gradients (12 atoms, 576 k-points): 28 s on 4 vCPUs (AMD EPYC).", "r²SCAN single point (12 atoms, 576 k-points): 37 s on 4 vCPUs (AMD EPYC).", "Together these used 8.1 vCPU-minutes."]}}